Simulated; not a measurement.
{"formula": "PrRu4Sb12", "space_group": "Im-3", "property": "surface energy and work function", "of": {"face": "(1 1 0)", "terminations": ["Sb, with 2 Sb at 0.17 Å beneath it as cut", "2 Sb, with Ru2Sb2 at 1.05 Å beneath it as cut"]}, "method": {"name": "r²SCAN on a slab", "program": "our DFT code", "known_error": "In our r²SCAN tests, work functions were 0.2 eV too low on average and up to 0.7 (37 faces of 16 crystals), and five elements' mean surface energies within 21% of measurement; compounds' are untested."}, "notes": ["The surface stress is rough: in our test on one face of a metal, it went from 0.8 to 1.9 N/m with the mesh and the thickness.", "The slab's two sides differ, so its energy and stress are their means, and any pair of numbers is in the order of the terminations.", "The slab is bare and stoichiometric. A learned potential (PET-OMat) chose its cut and starting positions, from which r²SCAN relaxed it, with its middle held. A reconstruction may have been missed, and no other thickness was tried.", "The values leave out spin–orbit coupling.", "The remaining notes are on the crystal's structure and ground state.", "Pr is calculated as trivalent, with its 4f electrons held in the core, so their moment and levels are left out. Its PAW file is pslibrary's, regenerated with an added f projector that was set by agreement with VASP.", "The ground state's values with spin–orbit coupling are our DFT code's without it, plus the changes that VASP finds in r²SCAN, since our DFT code can't add it with our PAW files that hold 4f electrons in the core."], "values": {"mean_surface_energy_J_per_m2": 1.03, "work_function_eV": [4.57, 4.77], "mean_tensile_surface_stress_averaged_over_directions_N_per_m": 0.2, "outer_atoms_move_out_from_slab_middle_A": [{"Sb": -0.15}, {"Sb": -0.02}]}, "structure": {"cell": {"a": 9.334}, "sites": [["Pr", "2a", 0, 0, 0], ["Ru", "8c", 0.25, 0.25, 0.25], ["Sb", "24g", 0, 0.1579, 0.341]], "relaxed_in": "r²SCAN", "starting_structure": "a calculated one from the Open Quantum Materials Database", "slab": {"atoms": 34, "thickness_A": 13.2, "surface_cell": {"a": 8.08, "b": 8.08, "gamma": 109.5}}}, "ground_state": {"method": "r²SCAN", "program": "our DFT code", "energy_above_hull_meV_per_atom": 0, "magnetic_order_without_4f_moments": "none"}, "notes_on_the_results": {"notes": ["The cut breaks 6.5 Ru–Sb (2.63 Å), 4.9 Pr–Sb (3.51 Å) and 3.2 Sb–Sb (2.95 to 2.97 Å) bonds per nm², for the two new faces together.", "Another cut of this face gives 1.09 J/m², as the mean of its two sides."]}, "run_times": {"this_property": ["The learned potential PET-OMat, first guess at the structure, which DFT may not use (17 atoms): 6 s on 4 vCPUs (AMD EPYC).", "The learned potential PET-OMat, screening and relaxations of candidate slabs, 3 runs (at most 112 atoms): from 98 s (1 face) to 4.6 min (8 faces) on 16 vCPUs (AMD EPYC), summing to 9.1 min.", "Our DFT code, r²SCAN relaxation in a fixed cell, 5 runs (cell with vacuum): from 82 s (34 atoms, 25 k-points, 7 steps) to 5.7 min (51 atoms, 15 k-points, 6 steps) on 16 vCPUs (Intel Xeon), summing to 15 min.", "Our DFT code, r²SCAN single point, 8 runs: from 76 s (34 atoms, 49 k-points, cell with vacuum) to 3.9 min (51 atoms, 35 k-points, cell with vacuum) on 16 vCPUs, summing to 17 min.", "Together these used 11 vCPU-hours.", "These runs were for 5 cuts of its faces together."]}}